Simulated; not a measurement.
{"kind": "a ferroelectric domain wall's energy and its barrier to moving", "material": "CdS", "phase": "wurtzite (P6₃mc), whose non-polar parent has flat hexagonal layers. That phase is assumed, and needn't be the stable one, nor switch in practice", "condition": "a bulk crystal strained across its polar axis, by +3% in both directions, with c relaxed, as in a film", "wall": "180° wall on (11-20), the armchair inversion boundary", "method": "Plane-wave PAW DFT at 0 K, with no applied field and no zero-point energy, in our DFT code, whose builds are named with the runs below. The main method is r²SCAN+rVV10, on whose forces the structures were relaxed. The periodic cell has 60 sites and two walls, and is 32 Å long. Its first two vectors are the single domain's, and its third was free, under that domain's own stress, so that the energies are enthalpies. The two domains were joined at a plane and relaxed, from 3 starts. The learned potential PET-MAD then relaxed 15 shaken or shifted copies of one wall, and DFT tried 2 of the other forms that it found. The step is a climbing elastic band of 7 images, on which one wall moves by 2.13 Å to its next like place, everywhere at once. PET-MAD relaxed 4 starting paths, and DFT 1 of them, with steps that the potential proposed. All that was done again in r²SCAN and PBEsol, each from its own relaxed crystal. The values in LDA and HSE06 are single points on the main method's structures, stretched to each one's own lattice, which tend to agree better than separate relaxations would. Our DFT code's energies are on a 3×3×1 k-mesh through Γ, where the relaxations had it shifted, at a cutoff of 390 eV (300 in HSE06). Its search for lower electronic states was on for each of those points, which were closed shells, without spin. A real wall moves far more easily, by small nuclei and with the help of heat.", "numerical_checks": "In a few early wurtzites and PbTiO₃, VASP's wall energies and barriers on the same structures lay within 3% of these. In 19 walls a search three times as wide changed no energy by over 0.1%, and lowered no barrier by over 3.4 mJ/m² (7%). In short cells of 17 wurtzites and PbTiO₃ the RPA's wall energies lay 3 to 14% over r²SCAN's, and its barriers within 9%. In AgI, CuI and CuBr its energies were 25 to 290% higher, and its barriers up to 41%. In nine fluorites its energies lay within 3%, but for the Pbca wall's, which were about 10 mJ/m² (35 to 71%) lower, and its barriers were up to 54% higher. In longer cells GaN's values moved by under 1%, and the energy and barrier of PbTiO₃'s 90° wall by 1.5 and 11%.", "series": ["The 180° wall on (11-20), the armchair inversion boundary, in bulk CdS that is strained across its polar axis, changing the biaxial strain"], "lab_check": "No measured barrier or binding energy was found, nor any directly measured wall energy, so those are unchecked. The main method met five of six marks on walls' structure and gap, which were set beforehand. At GaN's (10-10) wall one domain's Ga layers lie 7.5 pm along c from the other's N layers, against a measured 8 ± 1 (7% less), and the wall expands by 4.7 pm, against 0 ± 4, which is the miss (1.7% of the planes' spacing; Labat et al., doi:10.1021/acsnano.5b03857). That plane is lower than (11-20), as is seen. The gap there is unchanged within 0.4%, where luminescence suggests a fall of 0.55% (arXiv:1607.04036). That met its mark only barely, so small changes of a gap shouldn't be trusted. In GaN with 31% Sc, the steps between facing columns are 2% larger for the metals, and 15% smaller for N, than those imaged in a film that its authors modelled at that share (arXiv:2312.08645).", "wall_energy_mJ_per_m2": {"r²SCAN+rVV10": 103.4, "r²SCAN": 91.7, "PBEsol": 91.9, "LDA": 109.4, "HSE06": 84.7}, "barrier_to_one_step_mJ_per_m2": {"r²SCAN+rVV10": 66.4, "r²SCAN": 67.9, "PBEsol": 73.5, "LDA": 79.2, "HSE06": 71.5}, "agreement": "The methods agree on the sign of the wall's energy, and span 23% of the largest value. The methods agree on the sign of the barrier, and span 16% of the largest value.", "frame": "The wall lies in the xy plane, with the domain A above it and B below, and a step moves it upwards, so that B grows. From the non-polar parent, A's cations are shifted against its anions towards +x, and B's towards −x, and at a 90° wall both towards +z as well. A row is a line of atoms along x.", "in_r²SCAN+rVV10": {"single_domain": {"lattice_Å": {"a": 4.268, "c": 6.525}, "tensile_stress_GPa": {"a": 2.6, "c": 0.0}, "change_of_polarisation_as_the_wall_passes_by_Berry_phases_µC_per_cm2": 93.7}, "expansion_across_the_wall_pm": 10, "offset_of_A's_cation_lattice_from_B's_along_x_and_y_pm": [92, 0], "rows_across_the_wall": {"columns": "element, height above the wall (Å), shift along x (Å) from the middle of its three anions in the basal plane and the two along c", "rows": ["Cd -7.5 -0.704", "Cd -7.5 -0.704", "Cd -5.3 -0.707", "Cd -5.3 -0.707", "Cd -3.2 -0.698", "Cd -3.2 -0.698", "Cd -1.1 -0.582", "Cd -1.1 -0.583", "Cd 1.1 0.582", "Cd 1.1 0.582", "Cd 3.2 0.698", "Cd 3.2 0.698", "Cd 5.3 0.707", "Cd 5.3 0.707", "Cd 7.5 0.705", "Cd 7.5 0.705"]}, "bonds_and_charges": {"about": "An ion's neighbours are the counter-ions within 1.27 times the mean of its three shortest bonds.", "in_a_domain": {"Cd": {"ions_by_number_of_neighbours": {"4": 2}, "shortest_mean_longest_bond_Å": [2.557, 2.562, 2.563], "least_and_most_Bader_charge": [0.95, 0.95]}, "S": {"least_and_most_Bader_charge": [-0.95, -0.95]}}, "within_2.9_Å_of_the_wall": {"Cd": {"ions_by_number_of_neighbours": {"4": 4}, "shortest_mean_longest_bond_Å": [2.537, 2.569, 2.6], "least_and_most_Bader_charge": [0.95, 0.95]}, "S": {"least_and_most_Bader_charge": [-0.96, -0.96]}}, "the_same_at_the_top_of_the_step": {"Cd": {"ions_by_number_of_neighbours": {"4": 6}, "shortest_mean_longest_bond_Å": [2.523, 2.584, 3.143], "least_and_most_Bader_charge": [0.95, 0.96]}, "S": {"least_and_most_Bader_charge": [-1.0, -0.94]}}}, "step": {"wall's_area_in_the_cell_Å2": 48.2, "images'_energies_meV": [0, 54, 162, 200, 150, 200, 163, 56, 0], "share_of_the_step's_dipole_by_formal_charges": [0.0, 0.09, 0.21, 0.32, 0.5, 0.68, 0.79, 0.91, 1.0], "furthest_move": "Cd, by 0.89 Å", "order": "The cell's 2 moving rows go one after another.", "field_that_would_tilt_every_image_below_the_start_to_first_order_MV_per_cm": 13.0}}, "in_r²SCAN": {"lattice_Å": {"a": 4.288, "c": 6.567}, "tensile_stress_GPa": {"a": 2.6, "c": 0.0}, "change_of_polarisation_as_the_wall_passes_by_Berry_phases_µC_per_cm2": 93.6}, "in_PBEsol": {"lattice_Å": {"a": 4.248, "c": 6.515}, "tensile_stress_GPa": {"a": 2.7, "c": 0.0}, "change_of_polarisation_as_the_wall_passes_by_Berry_phases_µC_per_cm2": 96.1}, "band_edges": {"about": "On the k-mesh, with the potentials lined up in the middles of the domains.", "r²SCAN+rVV10": {"gap_of_a_single_domain_eV": 1.512, "gap_of_the_cell_with_walls_eV": 1.516, "shifts_of_its_valence_and_conduction_edges_eV": [0.01, 0.02]}, "HSE06": {"gap_of_a_single_domain_eV": 2.051, "gap_of_the_cell_with_walls_eV": 2.054, "shifts_of_its_valence_and_conduction_edges_eV": [0.02, 0.02]}}, "structure_in_r²SCAN+rVV10": {"about": "The atoms within 5.5 Å of the plane where the domains were joined, in Å.", "cell": [[6.525, 0.0, 0.0], [0.0, 7.392, 0.0], [0.0, 3.696, 32.208]], "atoms": ["Cd -0.394 2.350 -5.384", "Cd 2.869 4.797 -5.384", "S 0.312 4.813 -5.376", "S 3.575 2.335 -5.376", "Cd -0.386 6.049 -3.237", "Cd 2.876 1.099 -3.237", "S 0.318 1.117 -3.253", "S 3.581 6.030 -3.252", "Cd -0.375 2.384 -1.151", "Cd 2.887 4.764 -1.151", "S 0.289 4.832 -1.097", "S 3.551 2.316 -1.097", "Cd 0.516 6.079 1.162", "Cd 3.779 1.067 1.162", "S -0.148 1.135 1.107", "S 3.115 6.012 1.108", "Cd 0.528 2.352 3.247", "Cd 3.790 4.795 3.247", "S -0.177 4.813 3.263", "S 3.086 2.334 3.264", "Cd 0.535 6.045 5.396", "Cd 3.797 1.101 5.396", "S -0.171 1.115 5.385", "S 3.091 6.031 5.385"]}, "run_times": ["r²SCAN+rVV10 relaxation of the unit cell in our DFT code, with starts or steps proposed by the learned potential PET-MAD, and its Berry phases, 2 runs (4 atoms): 26 to 83 s each on 8 vCPUs (AMD EPYC, Intel Xeon).", "r²SCAN+rVV10 relaxations and elastic bands of a clean wall in our DFT code, with starts or steps proposed by the learned potential PET-MAD (60 atoms): 534 s on 16 vCPUs (AMD EPYC).", "r²SCAN+rVV10 single points in our DFT code, with a search for lower electronic states (60 atoms): 125 s on 16 vCPUs (Intel Xeon Platinum 8375C).", "LDA relaxation of the unit cell in our DFT code, with starts or steps proposed by the learned potential PET-MAD, and its Berry phases, 2 runs (4 atoms): 25 to 34 s each on 8 vCPUs (AMD EPYC).", "LDA single points in our DFT code, with a search for lower electronic states (60 atoms): 39 s on 16 vCPUs (AMD EPYC).", "HSE06 relaxation of the unit cell in our DFT code, with starts or steps proposed by the learned potential PET-MAD, 2 runs (4 atoms): 28 to 45 s each on 8 vCPUs (AMD EPYC, Intel Xeon).", "HSE06 single points in our DFT code, with a search for lower electronic states (60 atoms): 1,541 s on 16 vCPUs (AMD EPYC).", "r²SCAN relaxation of the unit cell in our DFT code, with starts or steps proposed by the learned potential PET-MAD, and its Berry phases, 2 runs (4 atoms): 71 to 82 s each on 8 vCPUs (Intel Xeon).", "r²SCAN relaxations and elastic bands of a clean wall in our DFT code, with starts or steps proposed by the learned potential PET-MAD (60 atoms): 673 s on 16 vCPUs (AMD EPYC).", "r²SCAN single points in our DFT code, with a search for lower electronic states (60 atoms): 46 s on 16 vCPUs (AMD EPYC).", "PBEsol relaxation of the unit cell in our DFT code, with starts or steps proposed by the learned potential PET-MAD, and its Berry phases, 2 runs (4 atoms): 18 to 21 s each on 8 vCPUs (AMD EPYC).", "PBEsol relaxations and elastic bands of a clean wall in our DFT code, with starts or steps proposed by the learned potential PET-MAD (60 atoms): 476 s on 16 vCPUs (Intel Xeon 6975P-C).", "PBEsol single points in our DFT code, with a search for lower electronic states (60 atoms): 55 s on 16 vCPUs (Intel Xeon)."]}